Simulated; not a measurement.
{"formula": "ScAl7N8", "space_group": "Cm", "property": "a dopant's or impurity's charge states, levels and formation energy", "of": {"defect": "Fe on Sc's site"}, "series": ["Guests on Sc's site in ScAl7N8 (Cm)", "Fe on Sc's site in different crystals"], "results": {"r²SCAN": {"method": {"name": "r²SCAN supercell at one k-point, searched from several starting structures in PBEsol, corrected for its size, and set against HSE06's band edges, with the energies of the states that are stable or nearly so from a larger supercell of 128 atoms", "program": "VASP 6.6.1 for the supercells and the alignment of the band edges, and our DFT code for the host's permittivities, gap in HSE06 and competing phases, with our own scripts for the search, the relaxations and the size correction", "known_error": "As it's run here, against 45 measured levels of 3d metals on a site (19 in Si or Ge), this method was 0.21 eV off on average, or 17% of the gap (101% at worst), and mostly too high, where guessing mid-gap is 24% off. Any that it didn't find in the gap (8) count as at its edge. That missed our pass mark, since it often mistook the change from one guest to another. As it's run here, 30 levels of 3d metals were 0.19 eV from measured ones on average, or 22% of their mean depth, and mostly too high. Any that it didn't find in the gap (1) count as at its edge. The tests of the method as it's run here weren't blind: the calculation, and our rules for which values count, were refined after results on those cases had been seen, though nothing was fitted to them. With earlier builds and no larger supercell, a blind test passed our mark on 28 levels of Ti to Cu, nearly all in tetrahedral semiconductors, whose depths were 0.18 eV from measured ones on average (21% of the mean depth), though both in gaps of over 3.5 eV were 0.8 eV too high. Formation energies were checked only for 8 interstitial 3d metals in Si, and were 0.43 eV (16%) from measured ones on average, and mostly too low.", "formation_energies": "They are VASP's, all raised by 0.04 eV, which is our DFT code's difference from it on single points at a charge of 0, each with its own elements. That is because VASP's PAW files here are lighter. At a charge of +3 the shifted energy still lies about 0.16 eV above our DFT code's."}, "values": {"host_band_gap_in_HSE06_eV": 5.35, "stable_charges": [3, 2, 1, 0, -1], "transition_levels": [{"charges": "+3/+2", "above_valence_band_eV": 0.27, "below_conduction_band_eV": 5.08}, {"charges": "+2/+1", "above_valence_band_eV": 0.66, "below_conduction_band_eV": 4.69}, {"charges": "+1/0", "above_valence_band_eV": 1.19, "below_conduction_band_eV": 4.16}, {"charges": "0/-1", "above_valence_band_eV": 3.92, "below_conduction_band_eV": 1.43}], "formation_energy_with_fermi_level_at_valence_band_top_eV": {"+3": -2.13, "+2": -1.86, "+1": -1.2, "0": -0.01, "-1": 3.91, "-2": 9.52}, "formation_energy_with_fermi_level_in_mid_gap_eV": -0.01, "growth_for_these_energies": {"favours_the_defect": "most", "chemical_potentials_from_elements_at_0_K_eV": {"Fe": 0.0, "Sc": -3.33}, "in_equilibrium_with": ["the phases into which the crystal would decompose, in its place", "elemental Fe", "N₂ gas at 1000 K and 1 bar", "solid ScN from the Materials Project"]}, "unpaired_electrons": {"+3": 2, "+2": null, "+1": 4, "0": 5, "-1": 4}, "capture_of_a_carrier": {"charge_before": -1, "captures": "hole", "zero_phonon_line_eV": 3.92, "relaxation_energy_eV": 0.6, "mean_phonon_energy_meV": 85, "huang_rhys_factor": 7.0, "classical_barrier_to_nonradiative_capture_eV": 4.62, "emission_peak_if_radiative_eV": 3.32, "emission_width_at_300_K_eV": 0.55}}, "bader_charges": {"method": "Bader's partition of r²SCAN's density in our DFT code, on VASP's structures and spins, in units of e. They are usually much smaller than formal charges.", "by_the_cell's_charge": {"+3": {"guest": 1.56, "atom_that_it_replaces": 1.87, "nearest_neighbours": [{"element": "N", "count": 4, "mean_charge": -1.76, "in_the_perfect_crystal": -2.34}]}, "+2": {"guest": 1.56, "atom_that_it_replaces": 1.87, "nearest_neighbours": [{"element": "N", "count": 4, "mean_charge": -1.93, "in_the_perfect_crystal": -2.34}]}, "+1": {"guest": 1.55, "atom_that_it_replaces": 1.87, "nearest_neighbours": [{"element": "N", "count": 4, "mean_charge": -2.1, "in_the_perfect_crystal": -2.34}]}, "0": {"guest": 1.52, "atom_that_it_replaces": 1.87, "nearest_neighbours": [{"element": "N", "count": 4, "mean_charge": -2.26, "in_the_perfect_crystal": -2.34}]}, "−1": {"guest": 1.17, "atom_that_it_replaces": 1.87, "nearest_neighbours": [{"element": "N", "count": 4, "mean_charge": -2.36, "in_the_perfect_crystal": -2.34}]}}}, "second_code": {"method": "Our DFT code repeated the stable states in r²SCAN as single points on VASP's structures and spins, with its own PAW files and its own energies of the elements. It then searched each for a lower electronic state, with the spin free and the atoms held. The structures, the band edges, any change in a larger supercell and any hydrogen-like estimate are taken from the first calculation, so those aren't checked.", "levels_above_valence_band": {"(+3/+2)": {"VASP_eV": 0.27, "dft_eV": 0.34, "difference_as_percent_of_the_gap": 1.3}, "(+2/+1)": {"VASP_eV": 0.66, "dft_eV": 0.71, "difference_as_percent_of_the_gap": 0.9}, "(+1/0)": {"VASP_eV": 1.19, "dft_eV": 1.23, "difference_as_percent_of_the_gap": 0.8}, "(0/−1)": {"VASP_eV": 3.92, "dft_eV": 3.93, "difference_as_percent_of_the_gap": 0.2}}, "formation_energy_from_the_elements_in_mid_gap": {"VASP_eV": 3.28, "dft_eV": 3.32, "difference_as_percent": 1.2}, "search_by_charge": {"+3": "It found no state more than 0.05 eV lower.", "+2": "It found no state more than 0.05 eV lower.", "+1": "It found no state more than 0.05 eV lower.", "0": "It found no state more than 0.05 eV lower.", "−1": "It found no state more than 0.05 eV lower."}}}, "HSE06": {"method": {"name": "HSE06 supercell at one k-point, with the atoms relaxed from where r²SCAN left them after a search in PBEsol, and also from where the other hybrid did, and corrected for its size, with r²SCAN's changes of energy in a larger supercell of 128 atoms", "program": "Our DFT code, after the semilocal runs in VASP 6.6.1, with our own scripts for the search, the relaxations and the size correction", "known_error": "As it's run here, against 45 measured levels of 3d metals on a site (19 in Si or Ge), this method was 0.18 eV off on average, or 16% of the gap (101% at worst), where guessing mid-gap is 24% off. Any that it didn't find in the gap (7) count as at its edge. That missed our pass mark, since it often mistook the change from one guest to another. As it's run here, 30 levels of 3d metals were 0.18 eV from measured ones on average, or 21% of their mean depth. Any that it didn't find in the gap (5) count as at its edge. The tests of the method as it's run here weren't blind: the calculation, and our rules for which values count, were refined after results on those cases had been seen, though nothing was fitted to them."}, "values": {"host_band_gap_eV": 5.35, "stable_charges": [2, 1, 0, -1], "transition_levels": [{"charges": "+2/+1", "above_valence_band_eV": 0.13, "below_conduction_band_eV": 5.22}, {"charges": "+1/0", "above_valence_band_eV": 0.68, "below_conduction_band_eV": 4.67}, {"charges": "0/-1", "above_valence_band_eV": 3.57, "below_conduction_band_eV": 1.78}], "capture_of_a_carrier": {"charge_before": -1, "captures": "hole", "zero_phonon_line_eV": 3.57, "relaxation_energy_eV": 0.67, "mean_phonon_energy_meV": 88, "huang_rhys_factor": 7.7, "classical_barrier_to_nonradiative_capture_eV": 3.13, "emission_peak_if_radiative_eV": 2.9, "emission_width_at_300_K_eV": 0.59}}}, "DD-RSH-CAM": {"method": {"name": "DD-RSH-CAM supercell at one k-point, with the atoms relaxed from where r²SCAN left them after a search in PBEsol, and also from where the other hybrid did, and corrected for its size, with r²SCAN's changes of energy in a larger supercell of 128 atoms", "program": "Our DFT code, after the semilocal runs in VASP 6.6.1, with our own scripts for the search, the relaxations and the size correction", "known_error": "As it's run here, against 42 measured levels of 3d metals on a site (19 in Si or Ge), this method was 0.23 eV off on average, or 19% of the gap (89% at worst), where guessing mid-gap is 24% off. Any that it didn't find in the gap (7) count as at its edge. That missed our pass mark, since it often mistook the change from one guest to another. It gave no value for 3 more. As it's run here, 27 levels of 3d metals were 0.44 eV from measured ones on average, or 51% of their mean depth. We count that as a miss. Any that it didn't find in the gap (7) count as at its edge. It gave no value for 3 more, which may be the harder ones. The tests of the method as it's run here weren't blind: the calculation, and our rules for which values count, were refined after results on those cases had been seen, though nothing was fitted to them."}, "values": {"host_band_gap_eV": 6.0, "stable_charges": [2, 1, 0, -1], "transition_levels": [{"charges": "+2/+1", "above_valence_band_eV": 0.12, "below_conduction_band_eV": 5.88}, {"charges": "+1/0", "above_valence_band_eV": 0.79, "below_conduction_band_eV": 5.22}, {"charges": "0/-1", "above_valence_band_eV": 4.39, "below_conduction_band_eV": 1.61}], "capture_of_a_carrier": {"charge_before": -1, "captures": "hole", "zero_phonon_line_eV": 4.39, "relaxation_energy_eV": 0.79, "mean_phonon_energy_meV": 88, "huang_rhys_factor": 9.1, "classical_barrier_to_nonradiative_capture_eV": 4.06, "emission_peak_if_radiative_eV": 3.59, "emission_width_at_300_K_eV": 0.64}}}}, "agreement": "The functionals r²SCAN, HSE06 and DD-RSH-CAM agree that this defect can turn positive (a donor level) or negative (an acceptor level), but not on its charges: in r²SCAN it is stable at a charge of +3, +2, +1, 0 and −1; in HSE06 and DD-RSH-CAM at +2, +1, 0 and −1. A level counts here however deep it is, and needn't dope the crystal. Of the levels that can be compared, (+2/+1) differs most: r²SCAN, HSE06 and DD-RSH-CAM put it 12%, 2% and 2% of the way up their gaps, and differ by 10% of the gap. These results aren't independent: the hybrids start from r²SCAN's structures and spins, or from each other's, and try no other charge, and r²SCAN takes HSE06's band edges.", "formation_energy_from_the_elements_in_mid_gap": {"about": "The guest comes from its element at 0 K, and any atom that it replaces returns to its own, so no compound limits their chemical potentials. The Fermi level is in the middle of HSE06's gap, and each method has its own lowest charge there. The elements have r²SCAN's structures and magnetic orders in each method, but for weak moments and moves worth under 0.05 eV, and any change that r²SCAN found in a larger supercell is added in each. Unless it's noted otherwise, the r²SCAN and rev-vdW-DF2 values are VASP's, shifted by our DFT code's difference from it on single points in r²SCAN. The HSE06 value comes from the same code and supercells as its levels, with no dispersion forces. The rev-vdW-DF2 value comes from single points in VASP on r²SCAN's structures and spins, at each charge within 0.5 eV of the lowest in r²SCAN. HSE06's and rev-vdW-DF2's formation energies haven't been checked against measurements. HSE06's value rests on elemental Fe and Sc, and a hybrid is poorly suited to a magnetic metal.", "r²SCAN": {"program": "VASP, shifted towards our DFT code", "charge": 0, "energy_eV": 3.32}, "HSE06": {"program": "our DFT code", "charge": 0, "energy_eV": 2.87, "by_charge_with_fermi_level_at_valence_band_top_eV": {"+2": 2.06, "+1": 2.19, "0": 2.87, "−1": 6.43}}, "rev-vdW-DF2": {"program": "VASP, shifted towards our DFT code", "charge": 0, "energy_eV": 3.7}, "agreement": {"on_the_sign": "they agree", "spread_eV": 0.83, "spread_as_percent_of_the_mean_size": 25}}, "explaining_quantities": {"about": "These are for the first supercell, and the charges that came out stable, except those whose energy is only an estimate. Each functional relaxes from the last one's structure, and stops once it's predicted to gain under 8 meV more (16 in r²SCAN, after its first step), so distances may be a few hundredths of an Å off its own minimum, or still the last one's. One k-point can split bonds that should be equal, by as much as 6% for a soft centre in a narrow gap, and so a splitting of that size doesn't show a real distortion. A guest's move off its site may be false too. Orbitals are Kohn–Sham ones at the supercell's one k-point, which misses the band edges, and count from that functional's own valence-band top with no correction for the cell's charge, so they aren't transition levels. The nearest atoms needn't all be bonded.", "host_band_edges_on_r²SCAN's_structure_with_the_mean_potentials_aligned": {"r²SCAN": {"valence_band_top_eV": 0.0, "conduction_band_bottom_eV": 4.67}, "HSE06": {"valence_band_top_eV": -0.62, "conduction_band_bottom_eV": 4.72}}, "host_static_permittivity_in_r²SCAN_principal_values": [8.4, 8.5, 10.1], "r²SCAN": {"moments_and_shares": "within VASP's atomic spheres", "nearest_atoms_of_the_replaced_atom_Å": {"N": [2.03, 2.03, 2.04, 2.07]}, "by_charge": {"+3": {"nearest_atoms_Å": {"N": [1.78, 1.78, 1.78, 1.79]}, "guest_off_its_site_Å": 0.04, "largest_move_of_a_host_atom_Å": 0.28, "the_cell's_moment_μB": 2, "moment_on_the_guest_μB": 1.69, "highest_filled_orbital": {"eV": -0.1, "percent_on_the_guest": 0}, "lowest_empty_orbital": {"eV": 0.81, "percent_on_the_guest": 74}}, "+2": {"is_settled": false, "nearest_atoms_Å": {"N": [1.83, 1.83, 1.84, 1.86]}, "guest_off_its_site_Å": 0.02, "largest_move_of_a_host_atom_Å": 0.21, "the_cell's_moment_μB": 3, "moment_on_the_guest_μB": 2.63, "highest_filled_orbital": {"eV": 0.37, "percent_on_the_guest": 41}, "lowest_empty_orbital": {"eV": 0.85, "percent_on_the_guest": 46}}, "+1": {"no_atom_moved_in_this_functional": true, "nearest_atoms_Å": {"N": [1.86, 1.9, 1.9, 1.91]}, "guest_off_its_site_Å": 0.04, "largest_move_of_a_host_atom_Å": 0.18, "the_cell's_moment_μB": 4, "moment_on_the_guest_μB": 3.3, "highest_filled_orbital": {"eV": 0.55, "percent_on_the_guest": 38}, "lowest_empty_orbital": {"eV": 0.9, "percent_on_the_guest": 44}}, "0": {"no_atom_moved_in_this_functional": true, "nearest_atoms_Å": {"N": [1.94, 1.94, 1.95, 1.97]}, "guest_off_its_site_Å": 0.05, "largest_move_of_a_host_atom_Å": 0.1, "the_cell's_moment_μB": 5, "moment_on_the_guest_μB": 3.88, "highest_filled_orbital": {"eV": 0.71, "percent_on_the_guest": 36}, "lowest_empty_orbital": {"eV": 2.98, "percent_on_the_guest": 91}}, "-1": {"nearest_atoms_Å": {"N": [2.01, 2.02, 2.02, 2.04]}, "guest_off_its_site_Å": 0.07, "largest_move_of_a_host_atom_Å": 0.06, "the_cell's_moment_μB": 4, "moment_on_the_guest_μB": 3.4, "highest_filled_orbital": {"eV": 3.44, "percent_on_the_guest": 92}, "lowest_empty_orbital": {"eV": 4.35, "percent_on_the_guest": 92}}}}, "HSE06": {"moments_and_shares": "Hirshfeld's and Voronoi's, in our DFT code", "nearest_atoms_of_the_replaced_atom_Å": {"N": [2.02, 2.02, 2.03, 2.07]}, "by_charge": {"+2": {"nearest_atoms_Å": {"N": [1.83, 1.83, 1.84, 1.85]}, "guest_off_its_site_Å": 0.03, "largest_move_of_a_host_atom_Å": 0.22, "the_cell's_moment_μB": 3, "moment_on_the_guest_μB": 2.98, "highest_filled_orbital": {"eV": 0.02, "percent_on_the_guest": 17}, "lowest_empty_orbital": {"eV": 1.48, "percent_on_the_guest": 27}}, "+1": {"nearest_atoms_Å": {"N": [1.88, 1.9, 1.9, 1.91]}, "guest_off_its_site_Å": 0.04, "largest_move_of_a_host_atom_Å": 0.15, "the_cell's_moment_μB": 4, "moment_on_the_guest_μB": 3.56, "highest_filled_orbital": {"eV": 0.23, "percent_on_the_guest": 16}, "lowest_empty_orbital": {"eV": 1.52, "percent_on_the_guest": 25}}, "0": {"nearest_atoms_Å": {"N": [1.95, 1.95, 1.95, 1.97]}, "guest_off_its_site_Å": 0.05, "largest_move_of_a_host_atom_Å": 0.1, "the_cell's_moment_μB": 5, "moment_on_the_guest_μB": 4.02, "highest_filled_orbital": {"eV": 0.42, "percent_on_the_guest": 15}, "lowest_empty_orbital": {"eV": 4.46, "percent_on_the_guest": 79}}, "-1": {"nearest_atoms_Å": {"N": [2.02, 2.02, 2.03, 2.06]}, "guest_off_its_site_Å": 0.06, "largest_move_of_a_host_atom_Å": 0.05, "the_cell's_moment_μB": 4, "moment_on_the_guest_μB": 3.49, "highest_filled_orbital": {"eV": 2.48, "percent_on_the_guest": 82}, "lowest_empty_orbital": {"eV": 6.06, "percent_on_the_guest": 35}}}}, "DD-RSH-CAM": {"moments_and_shares": "Hirshfeld's and Voronoi's, in our DFT code", "nearest_atoms_of_the_replaced_atom_Å": {"N": [2.02, 2.02, 2.03, 2.07]}, "by_charge": {"+2": {"nearest_atoms_Å": {"N": [1.87, 1.92, 1.92, 1.96]}, "guest_off_its_site_Å": 0.04, "largest_move_of_a_host_atom_Å": 0.13, "the_cell's_moment_μB": 3, "moment_on_the_guest_μB": 3.98, "highest_filled_orbital": {"eV": -0.12, "percent_on_the_guest": 0}, "lowest_empty_orbital": {"eV": 1.79, "percent_on_the_guest": 10}}, "+1": {"nearest_atoms_Å": {"N": [1.91, 1.91, 1.92, 2.02]}, "guest_off_its_site_Å": 0.01, "largest_move_of_a_host_atom_Å": 0.12, "the_cell's_moment_μB": 4, "moment_on_the_guest_μB": 4.14, "highest_filled_orbital": {"eV": -0.07, "percent_on_the_guest": 6}, "lowest_empty_orbital": {"eV": 2.08, "percent_on_the_guest": 10}}, "0": {"nearest_atoms_Å": {"N": [1.95, 1.95, 1.96, 1.98]}, "guest_off_its_site_Å": 0.04, "largest_move_of_a_host_atom_Å": 0.09, "the_cell's_moment_μB": 5, "moment_on_the_guest_μB": 4.29, "highest_filled_orbital": {"eV": 0.17, "percent_on_the_guest": 6}, "lowest_empty_orbital": {"eV": 6.27, "percent_on_the_guest": 56}}, "-1": {"nearest_atoms_Å": {"N": [2.03, 2.04, 2.04, 2.08]}, "guest_off_its_site_Å": 0.04, "largest_move_of_a_host_atom_Å": 0.06, "the_cell's_moment_μB": 4, "moment_on_the_guest_μB": 3.65, "highest_filled_orbital": {"eV": 1.83, "percent_on_the_guest": 79}, "lowest_empty_orbital": {"eV": 7.06, "percent_on_the_guest": 1}}}}}, "structure": {"host": {"relaxed_in": "r²SCAN", "relaxed_by": "our DFT code", "cell": {"a": 10.037, "b": 6.322, "c": 7.426, "beta": 132.42}, "sites": [["Sc", "2a", 0, 0, 0], ["Al", "2a", 0.0914, 0, 0.6677], ["Al", "2a", 0.5068, 0, 0.0055], ["Al", "2a", 0.5827, 0, 0.6645], ["Al", "4b", 0.2545, 0.253, 0.5017], ["Al", "4b", 0.3413, 0.2476, 0.1728], ["N", "2a", 0.2063, 0, 1.0004], ["N", "2a", 0.2828, 0, 0.6684], ["N", "2a", 0.7005, 0, 0.0034], ["N", "2a", 0.7621, 0, 0.6476], ["N", "4b", 0.0329, 0.2643, 0.1804], ["N", "4b", 0.4455, 0.2523, 0.5034]], "starting_structure": "an ordered model of a disordered alloy, made by putting other elements into a structure from the Materials Project or the Crystallography Open Database and relaxing it with the learned potential PET-OMat"}, "defect_in_r²SCAN": {"supercell_vectors_Å": [[-5.012, 6.322, 5.48], [5.012, 6.322, -5.48], [-5.026, 6.322, -5.484]], "the_16_nearest_atoms_from_the_guest_by_charge_Å": {"+3": [["N", -0.55, 1.46, 0.85], ["N", -0.58, 0.0, -1.68], ["N", -0.55, -1.46, 0.85], ["N", 1.79, 0.0, -0.01], ["Al", 2.48, -1.63, 0.97], ["Al", 2.48, 1.63, 0.97], ["Al", -2.58, -1.55, 0.91], ["Al", -2.58, 1.55, 0.91], ["N", -3.15, 0.0, 0.01], ["Al", 2.51, 0.0, -1.91], ["Al", 0.03, -1.63, -2.71], ["Al", 0.03, 1.63, -2.71], ["Al", 0.04, -3.18, -0.05], ["Al", 0.02, 1.54, 2.78], ["Al", 0.02, -1.54, 2.78], ["Al", 0.04, 3.18, -0.05]], "+2, not settled": [["N", -0.53, 1.48, 0.94], ["N", -0.53, -1.48, 0.94], ["N", 1.84, 0.0, 0.0], ["N", -0.56, 0.0, -1.77], ["Al", -2.52, 1.54, 0.94], ["Al", -2.52, -1.54, 0.94], ["N", -3.11, 0.0, 0.02], ["Al", -2.55, 0.0, -1.8], ["Al", 2.49, 1.61, 0.98], ["Al", 2.49, -1.61, 0.98], ["Al", 2.51, 0.0, -1.87], ["Al", 0.03, 1.59, -2.71], ["Al", 0.03, -1.59, -2.71], ["Al", 0.05, 3.15, -0.01], ["Al", 0.05, -3.15, -0.01], ["Al", 0.03, 1.55, 2.79]], "+1": [["N", 1.86, 0.0, 0.01], ["N", -0.54, 1.57, 0.92], ["N", -0.54, -1.57, 0.92], ["N", -0.6, 0.0, -1.81], ["Al", -2.49, -1.57, 0.92], ["Al", -2.49, 1.56, 0.92], ["Al", 2.47, 1.6, 0.96], ["Al", 2.47, -1.6, 0.96], ["N", -3.1, 0.0, 0.01], ["Al", 2.5, 0.0, -1.86], ["Al", -2.54, 0.0, -1.82], ["Al", 0.0, 1.57, -2.71], ["Al", 0.0, -1.57, -2.71], ["Al", 0.01, 3.15, 0.0], ["Al", 0.01, -3.15, 0.0], ["Al", 0.01, 1.57, 2.75]], "0": [["N", -0.6, -1.59, 0.94], ["N", -0.6, 1.59, 0.94], ["N", -0.65, 0.0, -1.84], ["N", 1.97, 0.0, 0.0], ["Al", 2.48, -1.57, 0.94], ["Al", 2.48, 1.57, 0.94], ["Al", -2.5, -1.56, 0.92], ["Al", -2.5, 1.56, 0.92], ["Al", 2.5, 0.0, -1.82], ["Al", -0.02, -1.56, -2.7], ["Al", -0.02, 1.56, -2.7], ["Al", -2.55, 0.0, -1.81], ["N", -3.13, 0.0, 0.01], ["Al", -0.01, -3.13, 0.01], ["Al", -0.01, 3.13, 0.01], ["Al", -0.02, 1.57, 2.73]], "-1": [["N", -0.61, 1.65, 0.99], ["N", -0.7, -0.02, -1.89], ["N", -0.64, -1.65, 0.97], ["N", 2.04, 0.02, 0.03], ["Al", 2.46, -1.54, 0.95], ["Al", 2.49, 0.01, -1.78], ["Al", -2.48, 1.56, 0.94], ["Al", -0.05, 1.53, -2.68], ["Al", 2.49, 1.57, 0.96], ["Al", -2.51, -1.57, 0.94], ["Al", -0.04, -1.55, -2.69], ["Al", -2.56, 0.0, -1.8], ["Al", -0.03, 3.13, 0.04], ["Al", -0.03, -3.13, 0.04], ["Al", -0.04, -1.58, 2.72], ["N", -3.15, 0.0, 0.03]]}}}, "notes": {"on all the methods": ["Charges from +3 to −3 were calculated, in a supercell of 64 atoms whose images lie 9.8 Å apart. There, at one mean-value k-point, away from Γ, VASP relaxed 80 defect structures with PBEsol, and then, with r²SCAN, the best at each charge that the defect held. A relaxation stops, often at its first step in the second functional, once it is predicted to gain under 4 meV more in the first or 8 meV in the second (16 after its first step), and that gain is counted. One that runs out of steps may have up to 50 meV left. The size correction (after Kumagai and Oba) uses a static permittivity of 8.4 to 10.1 by axis. Of the structures in PBEsol, 24 began from random distortions, at charges of +3, +2, +1, 0, −1 and −2. Where PBEsol left other forms near the best there, the lowest few were relaxed in r²SCAN too. Last, three in PBEsol began from the best structure of a nearby charge. That stage, with its finds carried to nearby charges, lowered the first supercell's own state by 0.16 eV at −2 and 0.09 eV at −3.", "Only the nearest neighbours are listed, so longer bonds may be left out.", "Every value leaves out spin–orbit coupling, which in r²SCAN hardly changes the host's gap.", "The host was relaxed with its symmetry kept. On a coarser k-mesh that both codes took, VASP's gap with the supercell's PAW files differs from our DFT code's in HSE06 by −0.011 eV (−0.2%), and in DD-RSH-CAM by −0.051 eV (−0.8%). The conduction-band bottom is set by our DFT code's gap, so depths below it from VASP's cells would change by as much against VASP's own.", "DD-RSH-CAM's share of exact exchange comes from the electronic permittivity in r²SCAN, and wasn't made self-consistent. Fitted to the screening in the random-phase approximation on r²SCAN's bands, its inverse range is 1.42 Å⁻¹.", "The search can still miss a lower structure. In 91 settled defects of a random sample, twelve further random starting structures at each charge that they held lowered the least energy at some Fermi level by over 0.1 eV in 11, in r²SCAN's first supercell. The median of those falls was 0.4 eV (17% of the gap), and the largest 1.9 eV. Counting unstable charges too, 27 of 424 states fell by over 0.1 eV. This record's values include no such further random structures.", "At a charge of −2 and −3, the stage with random starts replaced the search's earlier state, for a gain of under 0.5 eV. That earlier state didn't go on to any larger supercell or hybrid, where it could be the lower. ", "To scale any error here, 0.1 eV is 1.9% of this crystal's gap in HSE06. The tests and other runs of ours that the methods' notes cite mostly used earlier builds of the programs."], "on r²SCAN": ["Aligned by the mean electrostatic potential, HSE06's valence-band top lies 0.62 eV below r²SCAN's, and its conduction-band bottom 0.05 eV above r²SCAN's, whose gap is 4.67 eV with the supercell's settings. Unless it is said below, a deep level stays put while those edges move, so its depth changes by that edge's shift.", "With r²SCAN, VASP also relaxed the states that are stable or nearly so in a larger supercell, of 128 atoms whose images lie 11.9 Å apart, and corrected them likewise. That changed their energies by +0.01 eV at +3, +0.03 eV at +2, −0.01 eV at +1, −0.01 eV at 0, −0.03 eV at −1 and +0.02 eV at −2. The results include those changes, while the structures and the relaxation that follows a capture are the first cell's. Any other charge takes the change of the nearest one that was repeated. Counting from the valence-band top, the first cell alone gave (+3/+2) at 0.24 eV; (+2/+1) at 0.70 eV; (+1/0) at 1.20 eV; (0/−1) at 3.94 eV.", "At a charge of −1, with four unpaired electrons and 93% of the atoms' spin on one Fe, it has 4 N at 2.01 to 2.04 Å, where Sc had 4 N at 2.02 to 2.07 Å. At a charge of 0, with five unpaired electrons and 85% of the atoms' spin on one Fe, it has 4 N at 1.95 Å, where Sc had 4 N at 2.02 to 2.07 Å. At a charge of +1, with four unpaired electrons and 86% of the atoms' spin on one Fe, it has 4 N at 1.86 to 1.91 Å, where Sc had 4 N at 2.02 to 2.07 Å. At a charge of +2, with three unpaired electrons and 89% of the atoms' spin on one Fe, it has 4 N at 1.84 Å, where Sc had 4 N at 2.02 to 2.07 Å. At a charge of +3, with two unpaired electrons and 90% of the atoms' spin on one Fe, it has 4 N at 1.78 Å, where Sc had 4 N at 2.02 to 2.07 Å.", "These energies put the crystal 84 meV per atom above its competing phases of other formulas, so it is taken as level with them, which narrows the chemical potentials' range or fixes them.", "At a charge of −1 the defect can capture a hole from the valence-band top, which frees 3.92 eV. The atoms then move, by 0.8 amu^½ Å in mass-weighted distance, and give 0.60 eV to phonons, so the emission peaks at 3.32 eV. Of that relaxation, 0.24 eV is the correction for the cell's size, mostly for the ions' polarisation beyond it. The motion and its forces are only those within the cell. By the forces that set off that motion, the phonons' mean energy is 85 meV, and so the Huang–Rhys factor is 7.0. That makes the band 0.53 eV wide at half its height in the cold, and 0.55 eV at 300 K. The two states' parabolas cross 4.6 eV up, which is the classical barrier to capture without light. Any error in HSE06's gap passes into these energies. Stiff modes rule the phonons' mean energy, so the Huang–Rhys factor is a lower bound. This isn't the light of a transition within Fe's own d or f shells, which wasn't calculated. The hole is taken from its band's edge, though by this method it first traps itself in this crystal, by 0.40 eV, which would lower the zero-phonon line by as much. In our tests of an earlier version of this method in GaN, emission peaks were 0.15 to 0.9 eV too low, or 4 to 26% of its gap.", "Where Fe has a partly filled d or f shell, its levels are less sure, since r²SCAN misplaces such a shell. The spin isn't settled, since in the first supercell, with one unpaired electron the charge of +2 lies only about 0.07 eV higher than with three. That near the valence-band top, and at so high a charge, (+3/+2) may not lie in the gap at all, given the error of the correction for the cell's size.", "With the Fermi level at the valence-band top, the formation energy is 15.83 eV at a charge of −3. By these runs that charge is never stable, and in a larger cell the defect may not keep it.", "N₂ is taken as no richer than at 1000 K and 1 bar, and all else is at 0 K. With the Fermi level less than 1.20 eV above the valence-band top, or less than 1.44 eV below the conduction-band bottom, its energy is below zero, so it would form until it had pushed the Fermi level back. No growth is in equilibrium with so unstable a crystal. When neutral it costs about nothing, so it mixes freely with the host.", "The size correction reaches 1.8 eV in the first supercell, so the energy at a charge of +3 is less sure. The level (+3/+2) lies inside r²SCAN's own valence band, and would leave the gap if it moved with that edge to HSE06's. By this method, the last hole at a charge of +3 is bound hardly more deeply, if at all, than one that traps itself in the perfect crystal, which gains 0.40 eV with its self-interaction avoided. So it may belong or pass to the host, and that charge may not be stable. HSE06 often makes so wide a gap too narrow, by a few tenths of an eV or, in the widest, by over 2 eV, so levels may lie further from one edge or both than is given, and one just inside the true gap may be missed. The edges' error also passes into the formation energies of charged states, and of those with a shallow or localised carrier.", "The chemical potentials rest on energies at 0 K in r²SCAN, by our DFT code, of the elements, the host and any competing phases, each relaxed within its symmetry and searched for lower magnetic states in small cells. Those phases were picked from lists of known and predicted crystals by earlier calculations and learned potentials' estimates, so one may have been missed. Unmeasured cells that seem to be only the host with a little of the guest weren't counted."], "on HSE06": ["Our DFT code then relaxed the perfect cell and eleven of the defect's structures in HSE06, on the same lattice. The perfect cell's atoms moved by up to 0.01 Å, which gained 0.01 eV, and the defect's structures were given the same moves beforehand. The valence-band top and the gap of 5.35 eV are HSE06's by our DFT code for the crystal's own cell, whose atoms were relaxed likewise, but on a k-mesh and with its symmetry kept. That hardly changed the gap.", "At each structure's end our DFT code searched for a lower electronic state, with the net spin free. The atoms were held in that search, so it can miss a state that is lower only once they have moved. For the states that count it found none more than 0.03 eV lower.", "At a charge of +3 the defect was also relaxed from the structure and spin that it has in DD-RSH-CAM, which gave no clearly lower state that it holds tightly.", "With r²SCAN, VASP also relaxed the states that are stable or nearly so in a larger supercell, of 128 atoms whose images lie 11.9 Å apart, and corrected them likewise. That changed their energies by +0.01 eV at +3, +0.03 eV at +2, −0.01 eV at +1, −0.01 eV at 0, −0.03 eV at −1 and +0.02 eV at −2. HSE06 wasn't run in that cell, and its energies at those charges are given the same changes. Any other charge takes the change of the nearest one that was repeated.", "As the Fermi level rises through the gap, the defect's charge goes from +2 to +1, then 0, then −1. (+2/+1) lies 0.13 eV above the valence-band top and 5.22 eV below the conduction-band bottom. (+1/0) lies 0.68 eV above the valence-band top and 4.67 eV below the conduction-band bottom. (0/−1) lies 3.57 eV above the valence-band top and 1.78 eV below the conduction-band bottom.", "Counting from the valence-band top, the study from r²SCAN's energies, in the same gap, has (+3/+2) at 0.27 eV; (+2/+1) at 0.66 eV; (+1/0) at 1.19 eV; (0/−1) at 3.92 eV.", "At a charge of −1, with four unpaired electrons and 87% of the atoms' spin on one Fe, it has 4 N at 2.02 to 2.06 Å, where Sc had 4 N at 2.02 to 2.06 Å. At a charge of 0, with five unpaired electrons and 80% of the atoms' spin on one Fe, it has 4 N at 1.95 Å, where Sc had 4 N at 2.02 to 2.06 Å. At a charge of +1, with four unpaired electrons and 81% of the atoms' spin on one Fe, it has 4 N at 1.88 to 1.91 Å, where Sc had 4 N at 2.02 to 2.06 Å. At a charge of +2, with three unpaired electrons and 83% of the atoms' spin on one Fe, it has 4 N at 1.84 Å, where Sc had 4 N at 2.02 to 2.06 Å.", "The defect's own relaxation in HSE06 gained 0.02 eV at +3, 0.01 eV at +2, 0.02 eV at +1, 0.00 eV at 0, 0.01 eV at −1, 0.01 eV at −2 and 0.02 eV at −3.", "At a charge of −1 the defect can capture a hole from the valence-band top, which frees 3.57 eV. The atoms then move, by 0.7 amu^½ Å in mass-weighted distance, and give 0.67 eV to phonons, so the emission peaks at 2.90 eV. Of that relaxation, 0.25 eV is the correction for the cell's size, mostly for the ions' polarisation beyond it. The motion and its forces are only those within the cell. By the forces that set off that motion, the phonons' mean energy is 88 meV, and so the Huang–Rhys factor is 7.7. That makes the band 0.57 eV wide at half its height in the cold, and 0.59 eV at 300 K. The two states' parabolas cross 3.1 eV up, which is the classical barrier to capture without light. Any error in HSE06's gap passes into these energies. Stiff modes rule the phonons' mean energy, so the Huang–Rhys factor is a lower bound. This isn't the light of a transition within Fe's own d or f shells, which wasn't calculated. This hybrid's light, as it's calculated here, wasn't checked against measurement.", "Where Fe has a partly filled d or f shell, its levels are less sure, since its starting structures and spins come from semilocal functionals, and a hybrid too can misplace such a shell. That near the valence-band top, and at so high a charge, (+2/+1) may not lie in the gap at all, given the error of the correction for the cell's size.", "HSE06 often makes so wide a gap too narrow, by a few tenths of an eV or, in the widest, by over 2 eV, so levels may lie further from one edge or both than is given, and one just inside the true gap may be missed."], "on DD-RSH-CAM": ["Our DFT code then relaxed the perfect cell and eleven of the defect's structures in DD-RSH-CAM, on the same lattice. The perfect cell's atoms moved by up to 0.01 Å, which gained 0.01 eV, and the defect's structures were given the same moves beforehand. The valence-band top and the gap of 6.00 eV are DD-RSH-CAM's by our DFT code for the crystal's own cell, whose atoms were relaxed likewise, but on a k-mesh and with its symmetry kept. That hardly changed the gap. DD-RSH-CAM's share of exact exchange falls from 100% at short range to 22% at long range, which is the inverse of the crystal's electronic permittivity, and is half way between at 0.3 Å.", "At each structure's end our DFT code searched for a lower electronic state, with the net spin free. The atoms were held in that search, so it can miss a state that is lower only once they have moved. For the states that count it found none more than 0.03 eV lower.", "At a charge of +3 the defect was also relaxed from the structure and spin that it has in HSE06, which gave no clearly lower state that it holds tightly.", "With r²SCAN, VASP also relaxed the states that are stable or nearly so in a larger supercell, of 128 atoms whose images lie 11.9 Å apart, and corrected them likewise. That changed their energies by +0.01 eV at +3, +0.03 eV at +2, −0.01 eV at +1, −0.01 eV at 0, −0.03 eV at −1 and +0.02 eV at −2. DD-RSH-CAM wasn't run in that cell, and its energies at those charges are given the same changes. Any other charge takes the change of the nearest one that was repeated.", "As the Fermi level rises through the gap, the defect's charge goes from +2 to +1, then 0, then −1. (+2/+1) lies 0.12 eV above the valence-band top and 5.88 eV below the conduction-band bottom. (+1/0) lies 0.79 eV above the valence-band top and 5.22 eV below the conduction-band bottom. (0/−1) lies 4.39 eV above the valence-band top and 1.61 eV below the conduction-band bottom.", "Counting from the valence-band top, the study from r²SCAN's energies, in HSE06's gap of 5.3 eV, has (+3/+2) at 0.27 eV; (+2/+1) at 0.66 eV; (+1/0) at 1.19 eV; (0/−1) at 3.92 eV. That puts (+3/+2) 5.08 eV, (+2/+1) 4.68 eV, (+1/0) 4.15 eV and (0/−1) 1.42 eV below HSE06's conduction-band bottom.", "At a charge of −1, with four unpaired electrons and 91% of the atoms' spin on one Fe, it has 4 N at 2.03 to 2.08 Å, where Sc had 4 N at 2.02 to 2.06 Å. At a charge of 0, with five unpaired electrons and 86% of the atoms' spin on one Fe, it has 4 N at 1.95 to 1.98 Å, where Sc had 4 N at 2.02 to 2.06 Å. At a charge of +1, with four unpaired electrons and 80% of the atoms' spin on one Fe, it has 4 N at 1.91 to 2.02 Å, where Sc had 4 N at 2.02 to 2.06 Å. At a charge of +2, with three unpaired electrons and 74% of the atoms' spin on one Fe, it has 4 N at 1.87 to 1.96 Å, where Sc had 4 N at 2.02 to 2.06 Å.", "The defect's own relaxation in DD-RSH-CAM gained 0.47 eV at +3, 0.29 eV at +2, 0.20 eV at +1, 0.01 eV at 0, 0.04 eV at −1, 0.04 eV at −2 and 0.18 eV at −3.", "At a charge of −1 the defect can capture a hole from the valence-band top, which frees 4.39 eV. The atoms then move, by 0.8 amu^½ Å in mass-weighted distance, and give 0.79 eV to phonons, so the emission peaks at 3.59 eV. Of that relaxation, 0.26 eV is the correction for the cell's size, mostly for the ions' polarisation beyond it. The motion and its forces are only those within the cell. By the forces that set off that motion, the phonons' mean energy is 88 meV, and so the Huang–Rhys factor is 9.1. That makes the band 0.62 eV wide at half its height in the cold, and 0.64 eV at 300 K. The two states' parabolas cross 4.1 eV up, which is the classical barrier to capture without light. Any error in DD-RSH-CAM's gap passes into these energies. Stiff modes rule the phonons' mean energy, so the Huang–Rhys factor is a lower bound. This isn't the light of a transition within Fe's own d or f shells, which wasn't calculated. This hybrid's light, as it's calculated here, wasn't checked against measurement.", "Where Fe has a partly filled d or f shell, its levels are less sure, since its starting structures and spins come from semilocal functionals, and a hybrid too can misplace such a shell. That near the valence-band top, and at so high a charge, (+2/+1) may not lie in the gap at all, given the error of the correction for the cell's size.", "The search can miss holes that are trapped on separate anions, and the hybrid was given a further start for them only where its notes say so, on one choice of atoms. So a state with several holes may lie lower than any here, by some tenths of an eV or more, which would move or add levels on the valence band's side."]}, "run_times": ["HSE06 single point, with a search for lower states, in our DFT code, 2 runs (64 atoms): 113 to 357 s each on 8 vCPUs (AMD EPYC, Intel Xeon).", "HSE06 relaxation, with a search for lower states, in our DFT code, 12 runs (64 atoms): 65 to 1,583 s each on 8 vCPUs (AMD EPYC, Intel Xeon).", "HSE06 band edges of the host in our DFT code (16 atoms): 15 s on 16 vCPUs (AMD EPYC).", "HSE06 relaxation of the host's own cell in our DFT code (16 atoms): 73 s on 8 vCPUs (Intel Xeon).", "HSE06 band edges of the host in our DFT code (16 atoms): 43 s on 8 vCPUs (AMD EPYC).", "DD-RSH-CAM single point, with a search for lower states, in our DFT code, 2 runs (64 atoms): 198 to 264 s each on 8 vCPUs (AMD EPYC, Intel Xeon).", "DD-RSH-CAM relaxation, with a search for lower states, in our DFT code, 12 runs (64 atoms): 95 to 2,830 s each on 8 vCPUs (AMD EPYC, Intel Xeon).", "DD-RSH-CAM band edges of the host in our DFT code (16 atoms): 23 s on 16 vCPUs (AMD EPYC).", "DD-RSH-CAM relaxation of the host's own cell in our DFT code (16 atoms): 127 s on 8 vCPUs (Intel Xeon).", "DD-RSH-CAM band edges of the host in our DFT code (16 atoms): 192 s on 8 vCPUs (Intel Xeon).", "HSE06 single point of a reference in our DFT code, 2 runs (1 to 2 atoms): 32 to 76 s each on 8 vCPUs (AMD EPYC).", "r²SCAN single point, with a search for lower states, in our DFT code, 6 runs (64 atoms): 20 to 255 s each on 8 vCPUs (AMD EPYC, Intel Xeon).", "r²SCAN single point of a reference in our DFT code, 2 runs (1 to 2 atoms): 4 to 8 s each on 8 vCPUs (AMD EPYC)."]}